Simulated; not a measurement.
{"formula": "LaMg6Ag2", "space_group": "P4/mmm", "property": "optical response and colour of a metal", "method": {"name": "r²SCAN", "program": "dft", "known_error": "In our tests on 21 metals, its reflectance near 633 nm missed the measured one by 4 percentage points in the median, but by 19 to 28 in copper, TiN and AuAl₂, and in an earlier test by 38 in VN."}, "notes": ["The spectrum is that of independent particles, without local fields or spin–orbit coupling. The free electrons' damping isn't calculated, but taken as 0.1 eV. The transitions between bands are smeared by 0.1 eV, and their lifetimes, which would smooth peaks and dips, are left out.", "A reflectance is a flat surface's at normal incidence, and the colour is that of its mirror reflection in daylight. They and ε are means over polarisations. The film is free-standing and has that mean ε, and the sunlight is AM1.5G. The sphere is far smaller than the wavelength, and a value for a range is a mean over photon energy. The dip is the lowest clear local minimum from 390 to 750 nm, and its place is only rough.", "r²SCAN puts the filled d bands of Ag too high, so any transitions from them begin too low, in a true metal by some tenths of an eV. r²SCAN misplaces the f levels of La, so the transitions from or to them are unreliable.", "The lowest plasmon is taken as the first energy at which ε₁ rises through zero with an ε₂ under 2, or under 5 if that zero is sharp. The strongest peak of energy loss can lie far higher. Over 8 eV ε₁ often grazes zero, so the plasmon can be many eV wide, and another zero could have counted. Its energy hasn't been tested against measurement."], "structure": {"cell": {"a": 4.456, "c": 10.602}, "sites": [["La", "1a", 0, 0, 0], ["Mg", "1b", 0, 0, 0.5], ["Mg", "1d", 0.5, 0.5, 0.5], ["Mg", "4i", 0, 0.5, 0.285], ["Ag", "2h", 0.5, 0.5, 0.1289]], "relaxed_in": "r²SCAN", "starting_structure": "a calculated one from the Alexandria database"}, "values": {"unscreened_plasma_energy_of_free_electrons_eV": 5.58, "least_unscreened_plasma_energy_over_polarisations_eV": 4.32, "polarisation_of_plasmon_and_onset": "across c", "lowest_plasmon_eV": 10.51, "interband_onset_eV": null, "reflectance_percent": {"450 nm": 80, "550 nm": 76, "633 nm": 73, "650 nm": 74}, "permittivity_at_633_nm": {"ε1": -16, "ε2": 18}, "dip_in_reflectance": {"wavelength_nm": 620, "reflectance_percent": 73}, "interband_ε2": {"0.5 eV": 77, "0.75 eV": 37, "1 eV": 29, "1.25 eV": 31, "1.5 eV": 30, "2 eV": 18, "3 eV": 4.9, "5 eV": 1.8}, "plasmonic_quality_−ε1/ε2_at_633_nm": 0.92, "colour_CIELAB": {"L*": 90, "a*": -1, "b*": -3, "C*": 3}, "sunlight_absorbed_by_an_opaque_piece_percent": 22, "daylight_through_a_10_nm_film_percent": 22, "width_of_hyperbolic_range_eV": 0.0, "absorption_of_a_small_sphere_in_water_um2_per_um3": {"400 to 700 nm": 12, "700 to 1350 nm": 3.3}, "mean_interband_ε2_from_800_to_2500_nm": 37}, "ground_state": {"method": "r²SCAN", "program": "dft", "energy_above_hull_meV_per_atom": 38, "magnetic_order": "none"}, "notes_on_the_results": {"notes": ["The free electrons' plasma energy is 5.58 eV (6.1 across c and 4.3 along c). The plasmon is given for light polarised across c, where the crystal conducts best. With the transitions between bands, the lowest plasmon lies at 10.51 eV, where that polarisation's ε₁ rises through zero and ε₂, with the free electrons' part, is 0.42.", "Up to 8 eV, the mean ε₂ of the transitions between bands has a local peak of 2.2 at 5.4 eV. For light polarised across c, the ε₂ of the transitions between bands is already over 1 at 0.3 eV, the lowest energy that is looked at, so no onset is given. A clear window, in which it stays under 1 just above the plasmon, is looked for only where the plasmon lies under 5 eV.", "Between 0.5 and 5 eV, a small sphere of it in water absorbs with its most prominent peak at 4.56 eV, where its cross-section for each volume is 282 μm² per μm³ and ε is −3.7 + 1.4i for the polarisation that absorbs most. The sphere's plasmon needs ε₁ near −3.5 and a small ε₂."]}, "run_times": {"this_property": ["r²SCAN single point with independent-particle optics (9 atoms, 294 k-points, 147-point k-mesh for the optics, 130 bands, k·p interpolation between the k-points): 63 s on 4 vCPUs (AMD EPYC)."]}}